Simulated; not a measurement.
{"formula": "AgBiMo2O8", "space_group": "I-4m2", "property": "orbital make-up of the electronic states", "method": {"name": "r²SCAN, with Löwdin's projections of the states", "program": "our DFT code", "known_error": "In our tests on 61 crystals, our DFT code and VASP agreed within 0.05 eV on a centre and 1 point on a share nine times in ten, but another choice of orbitals often changes a share by 10 to 60% of itself, and typically moves a centre by 0.1 eV, or by 0.3 for an early metal's d and 0.7 for a metal's p."}, "notes": ["Our DFT code projects the states on free atoms' orbitals, made orthogonal by Löwdin's method, and our own script averages over energy, so counts and shares are approximate.", "A shell's centre is the mean energy of the middle 80% of its filled states, over all its element's atoms, and its marks are the means around their 10% and 90% points. Its count includes its share of the bonds, so a formally empty shell has one too.", "What a shell has below the lowest energy that is counted, as in the 2s bands of N, O and F, is left out, so its count can be short.", "Energies are from the valence-band top, and states are counted down to −12 eV, or −17 for Bi 6s. A shell may have gaps between its marks, so its centre is a mean and needn't be a level. Weight in a distant band can pull a mark far out, and the centre too.", "The shares of the highest filled and the lowest empty state are means over any states that are degenerate with them. Those within 0.3 eV can differ, since a flatter band nearby can outweigh that state.", "The rest of the states lies in shells that aren't named, such as most elements' outer s, or in no orbital, as between the atoms. Most metals' empty p shells aren't projected on, so their neighbours' counts and shares take in part of that weight.", "These states are calculated without spin–orbit coupling, which would split Bi 6p.", "The remaining notes are on the crystal's structure and ground state.", "r²SCAN puts Cu's and Ag's filled d levels too high, so such a compound's gap is typically 0.8 to 1.5 eV too narrow, and can close.", "With spin–orbit coupling a gap in r²SCAN is usually too narrow, so it needn't be nearer the real one than the gap without."], "values": {"filled_shells": {"Ag 4d": {"electrons_per_atom": 9.9, "centre_eV": -1.02, "lower_mark_eV": -3.1, "upper_mark_eV": -0.3}, "Bi 6s": {"electrons_per_atom": 1.8, "centre_eV": -8.91, "lower_mark_eV": -10.4, "upper_mark_eV": -2.1}, "Bi 6p": {"electrons_per_atom": 1.1, "centre_eV": -5.34, "lower_mark_eV": -6.2, "upper_mark_eV": -2.9}, "Mo 4d": {"electrons_per_atom": 3.5, "centre_eV": -5.07, "lower_mark_eV": -6.1, "upper_mark_eV": -3.5}, "O 2p": {"electrons_per_atom": 4.8, "centre_eV": -3.43, "lower_mark_eV": -5.7, "upper_mark_eV": -1.8}}, "shares_within_0.3_eV_of_the_valence_band_top_percent": {"Ag 4d": 72, "O 2p": 20, "Mo 4d": 4, "the rest": 4}, "shares_within_0.3_eV_of_the_conduction_band_bottom_percent": {"Mo 4d": 51, "Bi 6p": 23, "O 2p": 18, "the rest": 8}, "shares_of_the_highest_filled_state_percent": {"Ag 4d": 68, "O 2p": 24, "Mo 4d": 3, "the rest": 4}, "shares_of_the_lowest_empty_state_percent": {"Mo 4d": 50, "Bi 6p": 27, "O 2p": 15, "the rest": 7}}, "structure": {"cell": {"a": 7.449, "c": 6.644}, "sites": [["Ag", "2a", 0, 0, 0], ["Bi", "2c", 0, 0.5, 0.25], ["Mo", "2b", 0, 0, 0.5], ["Mo", "2d", 0, 0.5, 0.75], ["O", "8i", 0.1946, 0, 0.6519], ["O", "8i", 0.3165, 0, 0.0795]], "relaxed_in": "r²SCAN", "starting_structure": "a calculated one from the Alexandria database"}, "ground_state": {"method": "r²SCAN", "program": "our DFT code", "energy_above_hull_meV_per_atom": 61, "magnetic_order": "none"}, "notes_on_the_results": {"notes": ["The remaining notes are on the crystal's structure and ground state.", "The crystal lies 61 meV per atom above another structure of this formula, one from OQMD in space group I-4."]}, "run_times": {"this_property": ["Our DFT code, r²SCAN single point with density of states (12 atoms, 5×5×5 k-mesh, 11×11×11 k-mesh for the density of states): 18 s on 16 vCPUs (AMD EPYC)."]}}